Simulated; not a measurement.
{"formula": "MnFeZn4", "space_group": "P4/mmm", "property": "magnetic ground state among collinear orders", "method": {"name": "r²SCAN", "program": "dft", "known_error": "On metals of V to Ni other than oxides and halides in our tests, it told rightly whether a magnet has a net moment or is an antiferromagnet in 82 of 96, made strong magnets' net moments 14% too large on average, and gave moments to 13 of 22 that have no magnetic order. Its competing phases and elements may have used any of our builds. Put on one zero, their energies agreed within 0.13 meV per atom in nine of ten, but about one magnetic run in fifty ended in another state."}, "notes": ["The moments are spins alone, and a site's is that within a sphere whose radius is about 0.4 of its atom's shortest bond.", "A label such as Zn1 counts that element's sites, in the structure's order.", "Moments that are too large can reverse the polarisation's sign, as they do in iron.", "r²SCAN puts the magnetic metals Cr, Fe and Co too low in energy beside many of their compounds, so one that has been made can seem unstable, most of all where that element is among its competing phases.", "In our tests r²SCAN made most magnetic metals' net moments too large, a few by over half. A weak moment can be several times too large, and even a large one may not be real."], "caution": "Some of these results are doubtful; see the notes after them.", "values": {"magnetic_order": "ferromagnetic", "kind_of_order_is_decided_in_this_method": true, "net_moment_μB_per_formula_unit": 6.41, "magnetisation_T": 0.92, "site_moments_μB": {"Mn": 3.76, "Fe": 2.88, "Zn1": -0.04, "Zn2": -0.05}, "spin_polarisation_at_fermi_level_percent": -51, "list_of_orders": [{"order": "spins opposed in none of the Mn–Mn pairs at 2.68 Å, none of the Fe–Fe pairs at 2.68 Å and half of the Fe–Mn pairs at 5.98 Å", "energy_meV_per_magnetic_atom": -6.7}, {"order": "parallel spins", "energy_meV_per_magnetic_atom": 0}, {"order": "Fe opposed to Mn (spins opposed in none of the Mn–Mn pairs at 2.68 Å, none of the Fe–Fe pairs at 2.68 Å and all of the Fe–Mn pairs at 5.98 Å)", "energy_meV_per_magnetic_atom": 8.0}, {"order": "spins opposed in all of the Mn–Mn pairs at 2.68 Å, none of the Fe–Fe pairs at 2.68 Å and half of the Fe–Mn pairs at 5.98 Å", "energy_meV_per_magnetic_atom": 85}]}, "structure": {"cell": {"a": 2.679, "c": 11.34}, "sites": [["Mn", "1a", 0, 0, 0], ["Fe", "1d", 0.5, 0.5, 0.5], ["Zn", "2g", 0, 0, 0.339], ["Zn", "2h", 0.5, 0.5, 0.1694]], "relaxed_in": "r²SCAN", "starting_structure": "a calculated one from the Alexandria database"}, "ground_state": {"method": "r²SCAN", "program": "dft", "energy_above_hull_meV_per_atom": 43}, "notes_on_the_results": {"notes": ["By their coarse meshes of k-points, the list's energies can be several meV off.", "The polarisation is averaged over about 0.1 eV, and is negative since it favours the minority spin.", "This is the lowest state found from nine collinear starts. The list's distances and energies, per Mn or Fe atom, are from rougher runs with fewer k-points, on the structure relaxed from parallel spins. With the two compared states relaxed and with the full k-points, the best other state lies 4.5 meV per Mn or Fe atom higher. The list leaves out further states, from +39 up."]}}